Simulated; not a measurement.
{"formula": "ZrRu4Al3", "space_group": "P4/mmm", "property": "plasma frequency and Fermi velocity", "method": {"name": "r²SCAN", "program": "The DFT code and BoltzTraP2 26.3.1", "known_error": "In our tests on 28 metals, its plasma frequencies missed the measured ones by 13% in the median and were mostly too high, most of all in the magnets Fe and FeSn, at 1.7 and 2.6 times the measured."}, "notes": ["BoltzTraP2 interpolated the bands from 168 irreducible k-points. The sums over the Fermi surface are at 300 K, without spin–orbit coupling. The plasma frequency is Drude's, unscreened. All electrons are taken to have one mean free path λ, which isn't calculated. Correlations that make electrons heavier are left out."], "values": {"plasma_frequency_eV": 4.91, "rms_fermi_velocity_1e5_m_per_s": 4.22, "resistivity_times_mean_free_path_1e-16_ohm_m2": 9.35, "lowest_plasma_frequency_eV": 4.85, "highest_plasma_frequency_eV": 4.95, "resistivity_times_mean_free_path_along_best_axis_1e-16_ohm_m2": 8.59, "resistivity_times_mean_free_path_along_worst_axis_1e-16_ohm_m2": 9.79}, "structure": {"cell": {"a": 4.322, "c": 6.128}, "sites": [["Zr", "1a", 0, 0, 0], ["Ru", "4i", 0, 0.5, 0.263], ["Al", "1b", 0, 0, 0.5], ["Al", "1c", 0.5, 0.5, 0], ["Al", "1d", 0.5, 0.5, 0.5]], "relaxed_in": "r²SCAN", "starting_structure": "a calculated one from the Alexandria database"}, "ground_state": {"method": "r²SCAN", "program": "dft", "energy_above_hull_meV_per_atom": 0, "magnetic_order": "none"}, "notes_on_the_results": {"notes": ["The plasma frequency is 4.95 eV in the ab plane and 4.85 along c, with a root mean square of 4.91. On their own k-mesh, these sums have 0.74 states per eV and atom at the Fermi level.", "The resistivity times λ is 9.79 × 10⁻¹⁶ Ω m² in the ab plane and 8.59 along c, with a harmonic mean of 9.35."]}, "run_times": {"this_property": ["r²SCAN single point with band energies, 2 runs (8 atoms, 392 k-points): 12 s (bands at 168 k-points) and 16 s (bands at 75 k-points) on 4 vCPUs (AMD EPYC).", "r²SCAN single point with band energies (8 atoms, 392 k-points, bands at 320 k-points): 9 s on 16 vCPUs (AMD EPYC).", "BoltzTraP2, band interpolation and Boltzmann transport, 2 runs (8 atoms, 9 bands): 9 s (75 irreducible k-points) and 9 s (168 irreducible k-points) on 4 vCPUs (AMD EPYC).", "Together these used 5.5 vCPU-minutes."]}}